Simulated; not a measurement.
{"defect": "N in place of Si", "passivant": "H", "place": "3.1 Å into the Si from interface 1, the (001) interface of Si₀.₅Ge₀.₅ under Si", "stack": "Si₀.₅Ge₀.₅ on Si(001)", "series": ["H beside an impurity on one Si site of Si (at Si143) in a stack of Si₀.₅Ge₀.₅ on Si(001), by the impurity"], "model": "The clean cell has 240 atoms and is 12.2 × 12.2 Å in the plane. It repeats 17 Å of Si₀.₅Ge₀.₅ and 16 Å of Si, with no vacuum. The cell is a coherent (001) superlattice of 17 Å of Si₀.₅Ge₀.₅ and 16 Å of Si, with Si's r²SCAN lattice constant in the plane (a = 5.444 Å). The Si₀.₅Ge₀.₅ is compressed by 1.9%. The alloy is quasi-random, with nearly its mean composition in each plane, and its band edges are those of a small cell that was chosen to match larger random ones'. It was built from the ideal lattices, and r²SCAN relaxed its atoms and, with the alloy ordered, its period.", "method": "Plane-wave PAW DFT in our DFT code, with waves that fade out about a cutoff of 510 eV and end at 561, the one k-point (¼, ¼, ¼) and 0.01 eV of Gaussian smearing. The meta-GGA r²SCAN and the screened hybrid HSE06 each relaxed all the atoms, at a fixed lattice. The learned potential PET-MAD, which knows no charge, relaxed 46 starts of the bare defect and 78 with the passivant, and proposed their forms. Rough neutral single points, and then the relaxed states' orbitals, suggested which charges could be stable with the Fermi level between about -0.5 and 1.1 eV on HSE06's scale below. No charge past ±4 was tried, nor past ±2 in a cell that differs from the clean one only by an O atom or an added H. r²SCAN relaxed the likeliest forms, and any that were built by rule, with the charge +1, 0 or −1 when bare and +2, +1, 0, −1 or −2 with the passivant. In each charge that the bare defect or the passivated one held, it also relaxed any new form among the lowest two that another learned potential found from those forms and 32 or more distortions. For the bare and the passivated defect that search had two rounds, whose starts and forms are counted together, repeats included. The second had more and other distortions, and handed up to twice as many forms to r²SCAN. HSE06 relaxed the lowest of them, and further starts. Each charge's lowest state was then solved again with a free spin and a search for lower electronic states. A charge counts only if it stays at the defect, and its periodic images are removed by this study's own solution of Komsa and Pasquarello's model for layered dielectrics. The single points are only of the charges that HSE06 holds. So small a cell can't show a shallow level. A layer's band edges are calculated apart, in the same functional on a k-mesh, and lined up by the potential at its inner atoms. They are the bulk material's, and lack a thin layer's confinement, though a monolayer's are those of the lone sheet. A crystal's have r²SCAN's shift from spin–orbit coupling, which nothing else has, and a glass's lie in the tails of its bands. No energy has vibrations or temperature.", "known_errors": "Against 10 measured activation energies of H₂'s reaction with dangling bonds and of the H's loss, with zero-point terms, HSE06 was 0.35 eV off on average (16% of their size). That missed our marks, but beat predicting no change between like cases. The others' mean misses were: HISS 0.36 eV (17%), r²SCAN 0.39 eV (18%). At the Si and Ge of a channel, its barriers counted from H₂ in the gas were on average 0.33 eV too low (21%), and its energies to free an H atom 0.48 eV too high (18%). Some of the measured barriers count from H₂ dissolved in the oxide, which could move that first error by 0.1 eV (6%) either way. Those are all in Si, SiGe, SiC or SiO₂, and no other material's, passivant's or step's energy was checked. r²SCAN's anharmonic X–H stretches were on average 2.6% from 12 measured ones, some of them on free surfaces. That failed our check, as it did no better between like cases than predicting no change. Against 10 measured levels of dangling bonds at Si and SiC under SiO₂, HSE06 was 0.58 eV off on average (28% of the gap). That failed our check, as it did no better between like cases than predicting no change. On Si its +1/0 levels were on average 0.31 eV too low (28%), and its 0/−1 levels 0.13 eV too high (12%). On SiC those of a C adatom over a second-layer C, which may not be the measured centre, were 2.01 eV too high (62%). Against 46 measured levels of main-group defects in bulk crystals, placed in the middle of such stacks' channels, HSE06 gave a value for 43, and was 0.13 eV off on average (7% of the gap). That missed our marks, but beat predicting no change between like cases. Against 24 measured levels of transition metals placed likewise, HSE06 was 0.18 eV off on average (13% of the gap). That passed our check. Against 7 measured valence offsets of heterojunctions, HSE06 was 0.12 eV off on average (23% of their size). That missed our marks, but beat predicting no change between like cases. HSE06's isotropic hyperfine couplings were a median of 22% from 9 measured ones. That missed our marks, but beat predicting no change between like cases. This stack's HSE06 barrier for holes from Si₀.₅Ge₀.₅ into Si, as a mean over its interfaces, is 0.15 eV (42%) over one laboratory's measurement. A 4×4 k-mesh moved r²SCAN's formation energies of seven defects by up to 0.03 eV (about 1%) in a stack on Si that is 12 Å wide, and a Si vacancy's by 0.18 eV (about 5%) in one of 11 Å. The search for forms had one round unless the method says two, and it can miss a lower one, above all in a glass. After one round, a harder search put some charge over 0.1 eV lower in r²SCAN in 18 of 70 random defects, by 0.55 eV on average (19% of those formation energies) and up to 1.3. After two, a third round did so in 8 of 50 others, by 0.47 eV on average (23% of those formation energies) and up to 1.0. A state with fewer than two unpaired electrons had our DFT code's light search for lower electronic states, and its standard one lowered none of 180 such states. In 139 defects, VASP's r²SCAN levels on the same structures differed by 0.02 eV on average (0.8% of the first layer's HSE06 gap). In 73 cases drawn at random, a wider search from another seed found a passivated form over 0.1 eV lower in r²SCAN for 21, by up to 3.44 eV (74% of its binding energy). In 69 cases, VASP's r²SCAN binding energy on the same structures differed by 0.03 eV on average (0.5%).", "notes": ["The lone interstitial: In HSE06's charge +1 it brings the new bonds Si190–H241 and Si192–H241. In HSE06's charge −1 it brings the new bond Si183–H241.", "In HSE06 the conduction band of Si reaches into the gap of Si₀.₅Ge₀.₅, to 0.61 eV, so a level or a Fermi level over that lies in that band.", "Bare: At a level outside the gap of Si₀.₅Ge₀.₅, one of the two charges would in time give its carrier to those bands. It stays at the defect here, since this thin cell's gap is wider or its own atoms hold it.", "With the passivant: None of the other charges that were tried gave HSE06 a deep level in that range. This cell can't show a shallow level."], "conventions": "Edges, levels and orbitals count from each functional's own valence edge of Si₀.₅Ge₀.₅, where that layer comes nearest to the bare defect, though a lone interstitial inside that layer counts from the edge at its own place. A built-in field makes that edge vary with depth, which moves any energy that changes the charge. A binding energy is what it takes to remove the passivant, and a reaction energy is negative where passivation gives energy off. An energy at an edge or at mid-gap has the Fermi level there in Si₀.₅Ge₀.₅, and each defect in its lowest held charge. Atoms keep their numbers in the clean stack, added ones follow those, and z runs across the layers. Each near atom is at its periodic image nearest the defect, so a bond may cross the cell's edge. An IAO charge is an atom's charge in our DFT code's intrinsic atomic orbitals.", "band_edges_eV": {"HSE06": {"Si₀.₅Ge₀.₅": {"valence": 0.0, "conduction": 0.73}, "Si": {"valence": -0.51, "conduction": 0.61}}, "HISS": {"Si₀.₅Ge₀.₅": {"valence": 0.0, "conduction": 0.98}, "Si": {"valence": -0.55, "conduction": 0.86}}, "TASK": {"Si₀.₅Ge₀.₅": {"valence": 0.0, "conduction": 0.72}, "Si": {"valence": -0.49, "conduction": 0.51}}, "r²SCAN": {"Si₀.₅Ge₀.₅": {"valence": 0.0, "conduction": 0.42}, "Si": {"valence": -0.48, "conduction": 0.28}}, "G₀W₀ from HSE06, in the bulk crystal, on HSE06's scale, with no like correction to the defect's levels": {"known_error": "G₀W₀'s edges aren't shown to be better than the hybrids'. It has no vertex terms or vibrations, its gap of Si is 1.41 eV, or 26% over the 1.12 measured at room temperature, and a start from r²SCAN made seven crystals' gaps 6 to 15% narrower.", "Si₀.₅Ge₀.₅": {"valence": -0.55, "conduction": 0.42}, "Si": {"valence": -1.06, "conduction": 0.35}}}, "binding_energy_eV": {"against a free H atom": {"with both in charge 0": {"HSE06": 2.93, "HISS": 3.01, "r²SCAN": 2.93}, "at the valence edge": {"HSE06": 2.93, "HISS": 3.01, "r²SCAN": 2.93}, "at mid-gap": {"HSE06": 2.93, "HISS": 3.01, "r²SCAN": 2.89}, "at the conduction edge": {"HSE06": 2.56, "HISS": 2.68, "r²SCAN": 2.69}}, "against interstitial H, as found at one place 6.8 Å into the Si": {"at the valence edge, where HSE06 gives that the charge +1": {"HSE06": 2.05, "r²SCAN": 2.15}, "at mid-gap, where HSE06 gives that the charge −1": {"HSE06": 2.21, "r²SCAN": 2.05}, "at the conduction edge, where HSE06 gives that the charge −1": {"HSE06": 1.48, "r²SCAN": 1.63}}}, "reaction_energy_at_mid-gap_eV": {"exchanging atoms with H₂ molecules": {"HSE06": -0.66, "HISS": -0.75, "r²SCAN": -0.56}}, "effect on the gap of Si₀.₅Ge₀.₅": {"bare, it has a deep level in the gap; with the passivant, it is neutral across the gap": ["HSE06", "HISS", "r²SCAN"]}, "lowest_held_charges_as_the_Fermi_level_rises_through_that_gap": {"bare": {"HSE06": ["0", "−1"], "HISS": ["0", "−1"], "TASK": ["0", "−1"], "r²SCAN": ["0", "−1"]}, "passivated": {"HSE06": ["0"], "HISS": ["0"], "r²SCAN": ["0"]}}, "charge_transition_levels_eV": {"bare": {"+1/0": {"HSE06": -0.07, "HISS": -0.07, "TASK": -0.34, "r²SCAN": -0.32}, "0/−1": {"HSE06": 0.37, "HISS": 0.65, "TASK": 0.29, "r²SCAN": 0.17}}, "passivated": "No deep level was found."}, "agreement_of_the_functionals": {"spread_of_the_binding_energy_at_mid-gap": "0.12 eV, or 4% of HSE06's binding energy", "all_give_the_reaction_with_the_elements_one_sign": true, "all_give_one_effect_on_the_gap": true}, "bare_at_mid-gap_in_HSE06": [{"charge": "0", "net_spin_moment_mu_B": 1, "atoms": [{"atom": "N241", "bonds_angstrom": {"Si158": 1.834, "Si133": 1.836, "Si138": 1.836}, "bond_angles_degrees": [118.2, 118.5, 118.6], "iao_charge": -0.96}, {"atom": "Si153", "bonds_angstrom": {"Si146": 2.321, "Si166": 2.323, "Si163": 2.324}, "bond_angles_degrees": [111.7, 112.7, 112.7], "iao_charge": -0.03, "iao_charge_in_the_clean_stack": 0.0}], "new_bonds_angstrom": {"Si133–N241": 1.84, "Si138–N241": 1.84, "Si158–N241": 1.83}, "largest_move_of_a_host_atom_angstrom": {"within 5 Å": 0.41, "beyond": 0.14}, "hirshfeld_spins": {"Si153": 0.48}, "hyperfine_couplings_MHz": [{"atom": "Si153", "isotope": "Si-29", "isotropic": -248.1, "principal_values": [-376.3, -184.0, -183.9]}, {"atom": "Si174", "isotope": "Si-29", "isotropic": -28.5, "principal_values": [-36.8, -24.9, -23.7]}, {"atom": "N241", "isotope": "N-14", "isotropic": 28.8, "principal_values": [26.1, 26.1, 34.1]}, {"atom": "Si166", "isotope": "Si-29", "isotropic": 8.6, "principal_values": [5.6, 9.4, 11.0]}], "included_correction_for_periodic_images_eV": 0.0}], "passivated_in_HSE06": [{"charge": "0", "net_spin_moment_mu_B": 0, "atoms": [{"atom": "N241", "bonds_angstrom": {"Si158": 1.826, "Si138": 1.827, "Si133": 1.827}, "bond_angles_degrees": [119.4, 119.8, 120.0], "iao_charge": -0.96}, {"atom": "H242", "bonds_angstrom": {"Si153": 1.471}, "iao_charge": -0.07}], "new_bonds_angstrom": {"Si133–N241": 1.83, "Si138–N241": 1.83, "Si153–H242": 1.47, "Si158–N241": 1.83}, "largest_move_of_a_host_atom_angstrom": {"within 5 Å": 0.42, "beyond": 0.15}, "included_correction_for_periodic_images_eV": 0.0, "near_atoms_angstrom": {"H242": [-0.26, 0.78, 0.58], "N241": [0.26, -0.78, -0.58], "Si133": [-1.38, -0.86, -1.38], "Si138": [1.62, 0.14, -1.38], "Si158": [0.63, -1.85, 0.86], "Si153": [-0.64, 1.93, 1.42], "Si126": [-2.21, 0.99, -2.69], "Si123": [1.18, 2.12, -2.71], "Si162": [-1.12, -2.45, 2.45], "Si168": [2.39, -1.3, 2.44], "Si150": [-3.42, -1.31, -0.12], "Si148": [3.53, 0.99, -0.11], "Si166": [-2.45, 1.16, 2.67], "Si163": [1.26, 2.39, 2.68], "Si146": [-1.22, 3.6, -0.08], "Si147": [1.32, -3.84, -0.18], "Si122": [-1.14, -2.68, -2.86], "Si128": [2.54, -1.43, -2.85], "Si137": [-0.52, -4.49, -1.5]}}], "hydrogen's_vibrations_in_r²SCAN": {"charge": "0", "stretches_with_only_that_bond's_atoms_moving_per_cm": [{"bond": "Si153–H242", "length_angstrom": 1.471, "with_H": {"harmonic": 2269, "anharmonic_fundamental": 2175}, "with_D": {"harmonic": 1633, "anharmonic_fundamental": 1585}}], "harmonic_modes_of_its_H_with_all_other_atoms_held_per_cm": [568, 572, 2237], "their_zero_point_energy_eV": {"H": 0.209, "D": 0.148}}, "higher_forms_with_the_passivant": {"charge 0": {"r²SCAN": [{"eV_higher": 0.08, "net_spin_moment_mu_B": 0, "new_bonds_angstrom": {"Si133–N241": 1.83, "Si138–H242": 1.47, "Si153–N241": 1.83, "Si158–N241": 1.83}}, {"eV_higher": 0.6, "net_spin_moment_mu_B": 0, "new_bonds_angstrom": {"Si133–N241": 1.95, "Si138–N241": 1.95, "Si158–N241": 1.95, "N241–H242": 1.12}}, {"eV_higher": 0.66, "net_spin_moment_mu_B": 0, "new_bonds_angstrom": {"Si133–N241": 1.95, "Si138–N241": 1.95, "Si153–N241": 1.95, "N241–H242": 1.12}}, {"eV_higher": 1.1, "net_spin_moment_mu_B": 0, "new_bonds_angstrom": {"Si138–N241": 1.97, "Si153–N241": 1.97, "Si158–N241": 1.97, "N241–H242": 1.04}}]}}, "charges_tried_and_not_held_with_the_passivant": {"r²SCAN": {"−1": "an electron lay in the stack's own empty states, wholly or in part", "−2": "an electron lay in the stack's own empty states, wholly or in part"}}, "run_times": ["r²SCAN relaxation in our DFT code (240 atoms): 43 s on 16 vCPUs (AMD EPYC).", "search of the defect's forms with the learned potential PET-MAD, 6 runs (240 to 241 atoms): 170 to 554 s each on 16 vCPUs (AMD EPYC, Intel Xeon).", "r²SCAN single point with a search for lower states in our DFT code (240 atoms): 144 s on 16 vCPUs (AMD EPYC).", "r²SCAN rough single points on the proposed forms in our DFT code, 17 runs (240 to 241 atoms): 69 to 336 s each on 16 vCPUs (AMD EPYC, AMD EPYC 9755, Intel Xeon, Intel Xeon 6975P-C).", "r²SCAN relaxation in our DFT code, 76 runs (240 to 241 atoms): 10 to 29 s each on one H100.", "relaxations with a learned potential, and not DFT, 16 runs (240 to 241 atoms): 4 to 13 s each on one shared H100.", "r²SCAN single point with a search for lower states in our DFT code, 8 runs (240 to 241 atoms): 12 to 16 s each on one H100.", "HSE06 relaxation in our DFT code (240 atoms): 14 s on one H200.", "HSE06 single point with a search for lower states in our DFT code (240 atoms): 37 s on one H200.", "HSE06 relaxation in our DFT code, 13 runs (240 to 241 atoms): 16 to 39 s each on one H100.", "HSE06 single point with a search for lower states in our DFT code, 7 runs (240 to 241 atoms): 41 to 50 s each on one H100.", "HISS single point with a search for lower states in our DFT code, 5 runs (240 to 241 atoms): 55 to 69 s each on one H100.", "TASK single point with a search for lower states in our DFT code, 3 runs (240 atoms): 14 to 21 s each on one H100.", "TASK single point with a search for lower states in our DFT code (240 atoms): 131 s on 16 vCPUs (AMD EPYC).", "r²SCAN displacements of hydrogen in our DFT code (241 atoms): 1,045 s on 16 vCPUs (AMD EPYC 9755)."]}